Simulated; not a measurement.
{"formula": "CaAgZnCl5", "space_group": "C2/c", "property": "refractive index and optical absorption", "method": {"name": "r²SCAN+rVV10 by independent particles, moved to HSE06's gap, without excitons, local fields, phonons or spin–orbit coupling", "program": "dft", "known_error": "In our tests on 54 crystals with direct gaps over 1.2 eV, it missed the refractive index measured below the gap by 3% on average, while Abbe numbers were about a quarter too high, and absorption near the edge was often only half the measured."}, "notes": ["The onsets rest on HSE06's gap, which is too narrow in such halides, and leave out excitons, which lower a real edge and so take back part of that error. In our tests on five, that gap lay from 1.5 eV under the measured edge of absorption to 0.3 above it.", "The remaining notes are on the crystal's structure and ground state.", "r²SCAN+rVV10 puts Cu's and Ag's filled d levels too high, so such a compound's gap is typically 1 to 2 eV too narrow, and can close."], "values": {"refractive_index_at_long_wavelengths": 1.74, "electronic_permittivity": 3.03, "refractive_index_at_589_nm": 1.77, "refractive_index_at_589_nm_by_polarisation": {"at 4° from c": 1.74, "nearly perpendicular to the bc plane": 1.77, "along b": 1.79}, "birefringence_at_long_wavelengths": 0.048, "birefringence_at_589_nm": 0.051, "abbe_number": 42, "onset_of_direct_absorption_at_1_per_μm_eV": 5.27, "onset_above_band_gap_eV": 0.44, "onset_of_direct_absorption_at_10_per_μm_eV": 6.1, "direct_absorption_at_589_nm_per_μm": 0, "efficiency_of_an_ideal_solar_cell_0.5_μm_thick_by_direct_absorption_percent": 0.0}, "structure": {"cell": {"a": 8.799, "b": 10.885, "c": 9.49, "beta": 115.19}, "sites": [["Ag", "4e", 0, 0.3502, 0.25], ["Ca", "4a", 0, 0, 0], ["Zn", "4e", 0, 0.6724, 0.25], ["Cl", "4e", 0, 0.1147, 0.25], ["Cl", "8f", 0.1429, 0.2095, 0.6542], ["Cl", "8f", 0.1658, 0.4589, 0.9403]], "relaxed_in": "r²SCAN+rVV10", "starting_structure": "a calculated one from the Alexandria database"}, "ground_state": {"method": "r²SCAN+rVV10", "program": "dft", "energy_above_hull_meV_per_atom": 53, "magnetic_order": "none"}, "notes_on_the_results": {"notes": ["Every transition is moved up by 1.10 eV, which makes the least direct gap 4.96 eV, as in HSE06. The band gap in HSE06 is 4.83 eV, and without phonons nothing is absorbed between the two.", "The transition across r²SCAN+rVV10's least direct gap, at Γ, is weak: its Kane energy 2|p|²/m is 0.03 eV, as a mean over polarisations. The first transition at that point whose mean Kane energy is 1 eV or more lies 0.64 eV higher.", "Direct absorption that is under 1 per μm, but can still matter in a thick piece, begins at the least direct gap of 4.96 eV.", "Some polarisation reaches 1 per μm at 5.08 eV, and at 5.61 eV all of them do, a spread of 0.53 eV. The first polarisation lies nearly perpendicular to the ab plane and the last along b, 90° apart.", "Up to 12 eV, the mean ε₂, smoothed by 0.1 eV, has peaks of 4.2 at 8.7 eV and 4.1 at 10.1 eV."]}, "run_times": {"this_property": ["HSE06 single point with band energies (16 atoms, 18 k-points, bands at 5 k-points): 27 s on 16 vCPUs (Intel Xeon).", "r²SCAN+rVV10 single point with independent-particle optics (16 atoms, 45 k-points, 161 bands, k·p interpolation between the k-points): 3.0 min on 4 vCPUs (Intel Xeon).", "r²SCAN+rVV10 single point with independent-particle optics (16 atoms, 45 k-points, 1 k-point for the optics, 48 empty bands): 75 s on 4 vCPUs (Intel Xeon).", "Together these used 24 vCPU-minutes."]}}